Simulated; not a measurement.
{"formula": "Li3SbS4", "space_group": "Pmn2_1", "property": "relaxed structure and formation energy", "method": {"name": "r²SCAN", "program": "dft", "known_error": "On compounds other than oxides and halides in our tests, it missed measured formation enthalpies by 0.06 eV per atom and volumes by 1.6% on average. Its competing phases and elements may have used any of our builds. Put on one zero, their energies agreed within 0.13 meV per atom in nine of ten, but about one magnetic run in fifty ended in another state."}, "notes": ["A learned potential took the relaxation's first steps, and DFT finished it. No distortion of lower symmetry was looked for, except any that an order of spins or orbitals brings, so the crystal may be unstable against one.", "The values with spin–orbit coupling rest on a further run, with no atom moved. All the others leave it out.", "The hull is built from a list of measured and predicted phases of these elements, in the same method. Most of those were relaxed by a learned potential and then loosely by DFT, which in a few left the potential's cell as it was.", "A label such as Li1 counts that element's sites, in the structure's order.", "The formation energy is relative to bcc Li, rhombohedral Sb and orthorhombic S₈.", "The relaxed crystal is itself among the listed phases, one from the Materials Project.", "The gap in r²SCAN is typically 20 to 30% too narrow, by our tests."], "values": {"formation_energy_eV_per_atom": -0.995, "energy_above_hull_meV_per_atom": 0, "cohesive_energy_eV_per_atom": 3.38, "band_gap_eV": 2.64, "gap_is_direct": false, "least_direct_gap_eV": 2.68, "density_g_per_cm3": 2.56, "volume_Å3_per_atom": 21.95, "magnetic_order": "none", "formation_energy_with_spin_orbit_eV_per_atom": -0.992, "band_gap_with_spin_orbit_eV": 2.64, "least_direct_gap_with_spin_orbit_eV": 2.68, "dimensions_of_bonding": 3, "is_polar": true, "nearest_neighbours_Å": {"Sb–S": 2.34, "Li–S": 2.41}, "neighbours": {"Li1": "4 S (1 at 2.44, 1 at 2.47 and 2 at 2.51 Å) [LiS₄ tetrahedron]", "Li2": "4 S at 2.41 to 2.46 Å [LiS₄ tetrahedron]", "Sb": "4 S (1 at 2.34 and 3 at 2.35 Å) [SbS₄ tetrahedron]", "S1": "1 Sb at 2.34 Å and 3 Li (2 at 2.43 and 1 at 2.47 Å)", "S2": "1 Sb at 2.35 Å and 3 Li (2 at 2.41 and 1 at 2.44 Å)", "S3": "1 Sb at 2.35 Å and 3 Li (1 at 2.45, 1 at 2.46 and 1 at 2.51 Å)"}, "shortest_distances_of_other_pairs_Å": {"Li–Li": 3.87, "Li–Sb": 3.88}, "lowest_mixture_of_other_formulas": [{"formula": "Li3SbS3", "space_group": "Pna2_1", "share_of_atoms": 0.875, "formation_energy_eV_per_atom": -1.103, "structure_is_from": "the Materials Project"}, {"formula": "S", "share_of_atoms": 0.125}], "energy_above_that_mixture_meV_per_atom": -30}, "structure": {"cell": {"a": 7.972, "b": 6.857, "c": 6.423}, "sites": [["Li", "2a", 0, 0.155, 0], ["Li", "4b", 0.2463, 0.3265, 0.4953], ["Sb", "2a", 0, 0.828, 0.4925], ["S", "2a", 0, 0.1496, 0.6155], ["S", "2a", 0, 0.8199, 0.1269], ["S", "4b", 0.2407, 0.6669, 0.6135]], "relaxed_in": "r²SCAN", "before_relaxation": {"source": "a calculated one from the Materials Project", "space_group": "Pmn2_1", "cell": {"a": 7.96, "b": 6.849, "c": 6.414}, "sites": [["Li", "2a", 0, 0.1562, 0], ["Li", "4b", 0.2451, 0.3251, 0.493], ["Sb", "2a", 0, 0.8264, 0.4919], ["S", "2a", 0, 0.1484, 0.6157], ["S", "2a", 0, 0.8202, 0.1255], ["S", "4b", 0.2414, 0.665, 0.6121]]}}, "notes_on_the_results": {"notes": ["Through its 4 S, each Li shares corners with 8 Li (Li–S–Li 104 to 114°) and 4 Sb. Through its 4 S, Sb shares corners with 12 Li.", "Another structure of this formula, one from the Materials Project in space group I-42m, lies 5 meV per atom above the crystal, which counts as a tie, and has nearly the same volume.", "No moments survive from a start with parallel spins.", "The band gap is indirect, from the zone-boundary point k = (0, 0.5, 0) to a point near k = (0, 0, 0.37). The least direct gap lies at the zone-boundary point k = (0, 0.5, 0). Here k is in the reciprocal axes of the conventional cell."]}, "run_times": {"relaxation_and_ground_state": ["The learned potential PET-MAD, first guess at the structure, which DFT may not use (16 atoms): 9 s on 4 vCPUs (AMD EPYC).", "r²SCAN single point (16 atoms, 36 k-points, spin-polarised): 3 s on one H100 GPU.", "r²SCAN single point, 2 runs (16 atoms): 13 s (3×3×3 k-mesh) and 37 s (120 k-points) on 4 vCPUs (Intel Xeon).", "r²SCAN relaxation (16 atoms, 36 k-points, 5 steps): 28 s on 4 vCPUs (Intel Xeon Platinum 8259CL).", "r²SCAN single point with band energies, 3 runs (16 atoms, 36 k-points): from 28 s (bands at 25 k-points) to 34 s (bands at 66 k-points) on 4 vCPUs (Intel Xeon), summing to 94 s.", "r²SCAN+SOC single point with band energies (16 atoms, 3×3×3 k-mesh, bands at 12 k-points): 26 s on 4 vCPUs (AMD EPYC).", "Together these used 14 vCPU-minutes and 3 s of an H100."]}}